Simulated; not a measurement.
{"formula": "BaNi2(AsO4)2", "space_group": "R-3", "property": "relaxed structure and formation energy", "method": {"name": "r²SCAN+U (U = 2.4 eV on Ni)", "program": "dft", "known_error": "On oxides and halides with a U in our tests, it missed measured formation enthalpies by 0.03 eV per atom and volumes by 1% on average. Its competing phases and elements may have used one too. Put on one zero, their energies agreed within 0.13 meV per atom in nine of ten, but about one magnetic run in fifty ended in another state."}, "notes": ["A learned potential took the relaxation's first steps, and DFT finished it. No distortion of lower symmetry was looked for, except any that an order of spins or orbitals brings, so the crystal may be unstable against one.", "The hull is built from a list of measured and predicted phases of these elements, in the same method. Most of those were relaxed by a learned potential and then loosely by DFT, which in a few left the potential's cell as it was.", "The energies of the metals with a U, and of O₂, F₂ and Cl₂, each have a shift that is fitted to measured formation enthalpies.", "A label such as O1 counts that element's sites, in the structure's order.", "The formation energy is relative to bcc Ba, Ni's fitted energy, black As (not its usual form) and O₂'s fitted energy.", "Our list of phases has no other structure of this formula, so none was compared.", "Its gap is called direct or indirect in the zone of the magnetic cell, which is twice as large as the crystal's primitive cell and folds its bands.", "In our tests on oxides of divalent Mn or Ni, the gap in r²SCAN with a U was mostly too narrow, by up to 1.8 eV.", "r²SCAN+U can choose the wrong magnetic order, or give one to a crystal that really has none."], "values": {"formation_energy_eV_per_atom": -1.845, "energy_above_hull_meV_per_atom": 0, "band_gap_eV": 3.79, "gap_is_direct": true, "least_direct_gap_eV": 3.79, "density_g_per_cm3": 5.26, "volume_Å3_per_atom": 12.94, "magnetic_order": "antiferromagnetic", "kind_of_order_is_decided_in_this_method": true, "net_moment_μB_per_formula_unit": 0.0, "dimensions_of_bonding": 3, "is_polar": false, "nearest_neighbours_Å": {"As–O": 1.66, "Ni–O": 2.06, "Ba–O": 2.92}, "neighbours": {"Ba": "12 O (6 at 2.92 and 6 at 3.19 Å)", "Ni": "6 O at 2.06 Å [NiO₆ octahedron]", "As": "4 O (1 at 1.66 and 3 at 1.71 Å) [AsO₄ tetrahedron]", "O1": "1 As at 1.66 Å and 3 Ba at 2.92 Å", "O2": "1 As at 1.71 Å, 2 Ni at 2.06 Å and 1 Ba at 3.19 Å"}, "shortest_distances_of_other_pairs_Å": {"Ni–Ni": 2.87, "Ba–Ni": 4.0}, "lowest_mixture_of_other_formulas": [{"formula": "Ni3(AsO4)2", "space_group": "Cmce", "share_of_atoms": 0.667, "formation_energy_eV_per_atom": -1.414, "structure_is_from": "the Materials Project"}, {"formula": "Ba3(AsO4)2", "space_group": "R-3m", "share_of_atoms": 0.333, "formation_energy_eV_per_atom": -2.615, "structure_is_from": "the Materials Project"}], "energy_above_that_mixture_meV_per_atom": -30}, "measured": ["Measured at an unlisted temperature: a = 4.945 Å and c = 23.610 Å (Comptes Rendus Hebdomadaires des Seances de l'Academie des Sciences, Serie C, Sciences Chimiques 268, 1694, 1969; COD 1007068). The relaxed volume is 0.9% larger. In the measured cell, the relaxed fractional coordinates put every atom within 0.08 Å of its measured place.", "The measured magnetic order is antiferromagnetic, in a zigzag pattern, at low temperature (quoted by Garlea and Sarkis, arXiv:2410.11083, 2024).", "The measured Néel temperature is 19 ± 2 K, from the magnetic susceptibility (quoted by Rogado et al., Physical Review B, 2002).", "A real order can be non-collinear, or repeat over a longer distance than any of the few arrangements that are calculated.", "Measured: volume 12.82 Å³/atom (diffraction)."], "structure": {"cell": {"a": 4.961, "c": 23.678}, "sites": [["Ba", "3a", 0, 0, 0], ["Ni", "6c", 0, 0, 0.1688], ["As", "6c", 0, 0, 0.4268], ["O", "6c", 0, 0, 0.3566], ["O", "18f", 0.01, 0.3341, 0.1157]], "relaxed_in": "r²SCAN+U (U = 2.4 eV on Ni)", "before_relaxation": {"source": "a measured one from the Crystallography Open Database", "space_group": "R-3", "cell": {"a": 4.945, "c": 23.61}, "sites": [["Ba", "3a", 0, 0, 0], ["Ni", "6c", 0, 0, 0.167], ["As", "6c", 0, 0, 0.427], ["O", "6c", 0, 0, 0.355], ["O", "18f", 0, 0.328, 0.113]]}}, "notes_on_the_results": {"notes": ["Through its 12 O, Ba shares faces with 2 Ni, edges with 6 Ba and 6 As, and corners with 6 Ni. Through its 6 O, Ni shares a face with 1 Ba, edges with 3 Ni, and corners with 3 Ba and 6 As. Through its 4 O, As shares edges with 3 Ba, and corners with 6 Ni.", "The relaxed crystal is itself among the listed phases, one from the Materials Project, and the Materials Project or the COD lists a sample in its space group.", "Occupations of the d shells' natural orbitals, out of 1 for each spin, with U = 2.4 eV on Ni: Ni, majority 1.00 × 3, 0.99 × 2 and minority 1.00 × 3, 0.13 × 2."]}, "run_times": {"relaxation_and_ground_state": ["r²SCAN+U single point, 7 runs (13 atoms): from 7 s (64 k-points, light settings) to 28 s (256 k-points, spin-polarised) on 4 vCPUs, summing to 90 s.", "r²SCAN+U single point, 7 runs (26 atoms, spin-polarised): from 5 s (49 k-points, light settings) to 27 s (128 k-points) on 16 vCPUs (AMD EPYC), summing to 76 s.", "r²SCAN+U relaxation (13 atoms, 64 k-points, spin-polarised, 6 steps): 17 s on 4 vCPUs (Intel Xeon 6975P-C).", "r²SCAN+U single point with band energies, 2 runs (26 atoms, 128 k-points, spin-polarised): 25 s (bands at 7 k-points) and 54 s (bands at 136 k-points) on 16 vCPUs (AMD EPYC).", "Together these used 48 vCPU-minutes."]}}